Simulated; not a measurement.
{"title": "A matched pair for the selective deposition of Mo: MoO₂(acac)₂, with no inhibitor, on oxidised W and on Si₃N₄", "precursor": "MoO₂(acac)₂ [bis(acetylacetonato)dioxomolybdenum]", "co-reactant": "H₂ [hydrogen]", "series": ["Selective deposition: MoO₂(acac)₂ [bis(acetylacetonato)dioxomolybdenum], with no inhibitor, on two surfaces. The first is each member in turn, and the second is amorphous Si₃N₄ with 4.3 NH₂ and 4.3 NH per nm²"], "method": "Plane-wave PAW DFT, on periodic slabs. Learned potentials quenched any glass and proposed the poses and paths, and r²SCAN+rVV10 refined the lowest, so it gives the structures, bond lengths and charges. The other functionals' energies are single points on those structures, with hybrids only where the slab has a gap. A lower pose or path may exist, and only a few sorts of first reaction were searched.", "known_errors": "Such calculations failed our test of whether they predict a measured selectivity. A kinetic rule, which we fixed beforehand, turned their energies into a call of growth on one surface, on the other, or with no selectivity. It was right for 22 of 50 published cases (44%), where always saying “no selectivity” is right for 25. Of the 25 selective cases it got 6 and had 3 backwards, and it called 9 of the other 25 selective. Where all the functionals agreed it was right for 19 of 38. On 24 further cases it got 11, as does that same guess. This tests the slabs, the energies and that rule together, and says nothing of any one energy's accuracy. The simpler comparisons of rates that are given here weren't tested themselves, and neither they nor the methods' agreement should be read as a forecast of whether or where a film grows. Each surface is one small, ideal patch, which is taken to stay as it is. A rate is that of the most reactive site that was found, however scarce, so a face with few such sites can seem as reactive as one with many. Steps, grain boundaries, dirt, later reactions, the precursor's decomposition in the gas and the growth of nuclei are left out, so a ratio of first steps' rates isn't a film's selectivity. This method's transition states missed our check against measurements: r²SCAN+rVV10 put 18 of 19, mostly of small molecules on silicon and metals, lower against the gas than experiments do, and was off by 0.38 eV on average (76% of their mean size, or 3.7 decades in a rate at 250 °C), and rev-vdW-DF2 by 0.30 eV (59%). A second check judged r²SCAN+rVV10's mean errors by pass marks that we fixed beforehand. Its measurements are mostly of small molecules, and its desorptions mostly of weakly bound ones, near 200 K. The 55 free-energy barriers to desorption from metals were 22% off, mostly too high, which passes, but is no better than guessing one value for all (rev-vdW-DF2 was 30% off, mostly too low, and misses). Without Au and Ag r²SCAN+rVV10's error is 32%, which would miss. The 31 on bare oxides and graphite were 18% off, which passes (rev-vdW-DF2 was 29% off, and misses). The 20 prefactors of desorption were 1.5 decades off, mostly too high, which only just passes, but is no better than guessing one value for all. The 16 free-energy barriers to a first reaction on metals were 26% off, mostly too low, which misses (rev-vdW-DF2 was 26% off, mostly too low, and misses). The 14 free-energy barriers to a layer's decomposition on metals were 51% off, mostly too high, which misses, and is no better than guessing one value for all (rev-vdW-DF2 was 50% off, and misses). The worst was four times too high, in a perfect layer that left its fragments no free site, and 3 more layers gave no value. The 10 chances that a precursor reacts at a collision were 4.2 decades off, too high in 8, which misses, and is no better than guessing one value for all (rev-vdW-DF2 was 4.0 decades off, too high in 8, and misses). About half of those references are our estimates from the dose that saturates a face, whereas the calculation is for its best site. The 12 chances that H₂ or CH₄ reacts at a collision with a metal were 1.6 decades off, too high in 12, which passes (rev-vdW-DF2 was 1.0 decades off, too high in 10, and passes). The 43 full layers' densities were 27% off, which misses. On metals the outcome was right for 42 of 43 molecules that react on heating, and 18 of 27 that leave whole, which misses. Another 5 of its slowest cases hadn't ended. No rate was checked for a precursor of Mo, Ru or Hf, on a native oxide, or for any precursor on a layer. The Si₃N₄ slab isn't in its lowest form. The values here count from the slab as it was prepared, unless they say otherwise.", "definitions": "Energies are electronic ones, in eV, with no zero-point term. A binding energy, a top and a reaction energy count from the surface and the molecule apart, and are negative where they lie lower. A reaction's top is its highest saddle, or what stands in for one, and its products may lie higher still. Its barrier is that top above the whole molecule's bound state, as it's given. No barrier was searched between that state and the gas or a path's start, so the desorption barrier is taken as the binding's size. A reaction's values are those of the site where its path was followed, and its product may lie lower at another. A table of the fastest reaction's rates takes each method's own fastest at each temperature. A star marks what is bound to the surface, and ·H a molecule or ligand that has taken up a hydrogen.", "rates": {"about": "Rates are by transition-state theory, from each named method's energies on r²SCAN+rVV10's structures, with a value for each temperature. The spread is the range of the methods' logarithms. rev-vdW-DF2 and optB88-vdW are close kin, so their agreement shows little. Gases are ideal, with their translation, rigid rotation, symmetry number and spin. Calculated vibrations are r²SCAN+rVV10's harmonic ones, of the whole molecule and of the surface's light atoms that it engages. A small imaginary one counts as real, and any under 50 cm⁻¹ is raised to that. Estimated vibrations come from a rule of ours, which turns a gas's rigid motions into soft vibrations and is fitted to calculated ones, so their prefactors are only typical ones. On 919 calculated states, most of them outside that fit, it misses the free energy's thermal part by 12% on average (about 13-fold in a rate at 280 °C), and by far more with bulky ligands, so it's shifted to match a like calculated state where there is one. Where H₂ meets a precursor's fragment, the estimate for a top or an added product is instead the median of the like calculated ones, which misses those by 7% on average. Every site is taken to cover 0.2 nm², to match the calculated one, to ignore its neighbours and to trap each molecule that strikes it while it's empty. Desorption follows from that by detailed balance. “At once” marks a constant over kT/h, about 10¹³ s⁻¹, where this theory fails and no spread is given. A reaction's rate is how fast an unreacted site is converted for good, if that were its only reaction. A product can fall back until its by-product leaves, or until a further step uses it up, which is assumed to take a second. Only the time that a site spends unreacted is counted, so a rate can exceed that step's. The rate includes the wait for a molecule, so it can't exceed the collisions, and methods that all reach that limit may still differ on the barrier. Tunnelling, other conformers and a weakly bound molecule's free gliding are left out, so the spread isn't the whole error. These are single steps on an ideal face, and not rates of growth.", "celsius": [150, 250, 350], "pressures_Pa": {"co-reactant": 100}}, "surfaces": {"oxidised W": {"is": "amorphous WO₃ with 4.1 OH per nm² (a model of tungsten's native oxide)", "note": "This is one patch of 1.5 nm² of one glass, whose sites differ from each other and from other patches'. All of its W is W(VI), where a real native oxide has lower oxides and the metal beneath it, which can take or give electrons.", "slab's_band_edges_from_the_vacuum_eV": {"r²SCAN+rVV10": {"highest_filled": -8.19, "lowest_empty": -5.36}, "HSE06-D3(BJ)": {"highest_filled": -8.97, "lowest_empty": -5.14}}}, "Si₃N₄": {"is": "amorphous Si₃N₄ with 4.3 NH₂ and 4.3 NH per nm²", "note": "This is one patch of 1.2 nm² of one glass, whose sites differ from each other and from other patches'. Its top has tetrahedra that share an edge, which may be unusually reactive.", "slab's_band_edges_from_the_vacuum_eV": {"r²SCAN+rVV10": {"highest_filled": -4.53, "lowest_empty": -0.76}, "HSE06-D3(BJ)": {"highest_filled": -5.15, "lowest_empty": -0.75}}}}, "precursor_on_the_clean_surfaces": {"oxidised W": {"cell": "1.46 nm², 105 atoms before the gas, 1×1 k-points and 540 eV", "doubts": ["Some of these results are doubtful; see the notes after them."], "whole_molecule": {"held_by": "2 hydrogen bonds between its O and the face's H", "shortest_distances_Å": {"its O to the face's H": 1.59}, "its_most_stretched_bond": "Mo–O, by 4%", "bader_charge_of_the_bound_molecule_e": 0.1, "binding_energy_eV": {"r²SCAN+rVV10": -1.51, "rev-vdW-DF2": -1.32, "HSE06-D3(BJ)": -1.49, "ωB97M-V": -1.4}, "vibrations": "calculated", "desorption": {"log10_prefactor_per_second_at_250_C": 19.7, "log10_rate_constant_per_second": {"r²SCAN+rVV10": [2.7, 5.9], "rev-vdW-DF2": [5.0, 7.8, 9.7], "optB88-vdW": [0.7, 4.4, 6.8], "HSE06-D3(BJ)": [2.8, 6.1, 8.3], "ωB97M-V": [3.9, 7.0, 9.0]}}}, "fastest_reaction_by_r²SCAN+rVV10_at_250_C": {"equation": "MoO₂(acac)₂ → MoO₂(acac)* + acac*", "doubts": ["Its top is the highest structure on the lowest way through all that DFT's search calculated, and may be no true saddle.", "Some of these results are doubtful; see the notes after them."], "sort": "scission of its Mo–acac bond", "lengths_at_its_top_Å": {"Mo–O, parting": 1.96, "Mo–O, forming": 3.25, "O–W, forming": 2.17}, "bader_charge_of_the_gas's_atoms_at_its_end_e": 0.04, "barrier_eV": {"r²SCAN+rVV10": 0.9, "rev-vdW-DF2": 0.89, "optB88-vdW": 0.88, "HSE06-D3(BJ)": 0.75, "ωB97M-V": 0.81, "spread": "0.15 eV (17%)"}, "reaction_energy_eV": {"r²SCAN+rVV10": -2.06, "rev-vdW-DF2": -1.73, "optB88-vdW": -2.19, "HSE06-D3(BJ)": -1.81, "ωB97M-V": -1.87, "spread": "0.46 eV (22%)"}, "vibrations": "calculated", "log10_prefactor_per_second_at_250_C": 12.3, "notes_on_the_results": {"doubts": ["An approximate top stands in for its transition state, so its rate is rough."]}}, "log10_rate_of_the_fastest_reaction_per_site_per_second": {"r²SCAN+rVV10": [-0.3], "rev-vdW-DF2": [0.5, -0.7, -3.0], "optB88-vdW": [3.0, 0.8], "HSE06-D3(BJ)": [2.7, 0.3, -2.3], "ωB97M-V": [2.0, 0.8, -1.8]}, "other_reactions": [{"equation": "O–H* + MoO₂(acac)₂ → O–MoO(OH)(acac)₂*", "doubts": ["Some of these results are doubtful; see the notes after them."], "r²SCAN+rVV10": {"reaction_energy_eV": -0.84}, "notes_on_the_results": {"doubts": ["At 250 °C its product mostly falls back.", "Another proposed path, which might be lower, came to nothing in DFT."]}}, {"equation": "O–H* + MoO₂(acac)₂ → O–MoO₂(acac)* + Hacac", "r²SCAN+rVV10": {"reaction_energy_with_the_by_product_in_the_gas_eV": -0.87}, "notes_on_the_results": {"doubts": ["No path was found."]}}], "notes_on_the_results": {"doubts": ["D3's coefficients for W switch near these structures, by a step of about 0.13 eV for each such atom, so HSE06-D3(BJ)'s values are less sure."]}}, "Si₃N₄": {"cell": "2.33 nm², 210 atoms before the gas, 1×1 k-points and 540 eV", "doubts": ["Some of these results are doubtful; see the notes after them."], "whole_molecule": {"held_by": "1 hydrogen bond between its O and the face's H", "shortest_distances_Å": {"its O to the face's H": 2.16}, "bader_charge_of_the_bound_molecule_e": -0.04, "binding_energy_eV": {"r²SCAN+rVV10": -1.21, "rev-vdW-DF2": -1.01, "optB88-vdW": -1.36, "HSE06-D3(BJ)": -1.36, "spread": "0.35 eV (29%)"}, "vibrations": "calculated", "desorption": {"log10_prefactor_per_second_at_250_C": 19.5, "log10_rate_constant_per_second": {"r²SCAN+rVV10": [6.3, 8.9], "rev-vdW-DF2": [8.6, 10.7, 12.1], "optB88-vdW": [4.5, 7.4, 9.3], "HSE06-D3(BJ)": [4.5, 7.4, 9.3]}}}, "fastest_reaction_by_r²SCAN+rVV10_at_250_C": {"equation": "N–H* + MoO₂(acac)₂ → N–MoO₂(acac)* + Hacac", "doubts": ["Some of these results are doubtful; see the notes after them."], "sort": "exchange of its acac with the face's N–H", "lengths_at_its_top_Å": {"H–O, forming": 1.1, "Mo–N, forming": 2.06}, "barrier_eV": {"r²SCAN+rVV10": 0.72, "rev-vdW-DF2": 0.68, "optB88-vdW": 0.71, "HSE06-D3(BJ)": 0.66, "spread": "0.06 eV (8%)"}, "reaction_energy_with_the_by_product_in_the_gas_eV": {"r²SCAN+rVV10": -0.03, "rev-vdW-DF2": -0.05, "optB88-vdW": -0.16, "HSE06-D3(BJ)": -0.38, "ωB97M-V": -0.02, "spread": "0.36 eV"}, "the_same_with_the_product_settled_to_a_lower_form_which_the_rates_do_not_use_eV": {"r²SCAN+rVV10": -0.21, "rev-vdW-DF2": -0.21, "optB88-vdW": -0.33, "HSE06-D3(BJ)": -0.59, "ωB97M-V": -0.25, "spread": "0.38 eV (181%)"}, "desorption_barrier_of_the_by_product_eV": {"r²SCAN+rVV10": 0.81, "rev-vdW-DF2": 0.62, "optB88-vdW": 0.84, "HSE06-D3(BJ)": 0.69, "ωB97M-V": 0.86, "spread": "0.24 eV (30%)"}, "vibrations": "calculated", "log10_prefactor_per_second_at_250_C": 12.6, "notes_on_the_results": {"doubts": ["Another proposed path, which might be lower, came to nothing in DFT."]}}, "log10_rate_of_the_fastest_reaction_per_site_per_second": {"r²SCAN+rVV10": [3.0, 1.9, 1.1], "rev-vdW-DF2": [0.4, -0.2], "optB88-vdW": [4.0, 3.3, 2.4], "HSE06-D3(BJ)": [4.1, 3.7, 2.8]}, "other_reactions": [{"equation": "N–H* + MoO₂(acac)₂ → N–MoO(OH)(acac)₂*", "doubts": ["Some of these results are doubtful; see the notes after them."], "r²SCAN+rVV10": {"reaction_energy_eV": -0.7}, "notes_on_the_results": {"doubts": ["At 250 °C its product mostly falls back.", "Its reaction energy is that of a lower form of the product, to which no way was calculated."]}}], "notes_on_the_results": {"doubts": ["D3's coefficients for Mo switch near these structures, by a step of about 0.13 eV for each such atom, so HSE06-D3(BJ)'s values are less sure."]}}}, "co_reactant_on_the_clean_surface": {"oxidised W": {"cell": "1.46 nm², 105 atoms before the gas, 1×1 k-points and 540 eV", "doubts": ["Some of these results are doubtful; see the notes after them."], "whole_molecule": {"held_by": "no bond or hydrogen bond, going by distances", "shortest_distances_Å": {"its H to the face's H": 2.03}, "bader_charge_of_the_bound_molecule_e": 0.01, "binding_energy_eV": {"r²SCAN+rVV10": -0.1, "rev-vdW-DF2": -0.09, "optB88-vdW": -0.11, "HSE06-D3(BJ)": -0.12, "ωB97M-V": -0.1, "spread": "0.03 eV (30%)"}, "vibrations": "calculated", "desorption": {"log10_rate_constant_per_second": {"r²SCAN+rVV10": ["at once", "at once", "at once"], "rev-vdW-DF2": ["at once", "at once", "at once"], "optB88-vdW": ["at once", "at once", "at once"], "HSE06-D3(BJ)": [12.9, 13.0, 13.0], "ωB97M-V": ["at once", "at once", "at once"]}}}, "fastest_reaction_by_r²SCAN+rVV10_at_250_C": {"equation": "OH* + H₂ → H* + H₂O", "doubts": ["Some of these results are doubtful; see the notes after them."], "sort": "condensation of its H–H with the face's O–H group", "lengths_at_its_top_Å": {"H–H, parting": 0.91, "H–O, forming": 1.34, "W–H, forming": 1.92}, "barrier_eV": {"rev-vdW-DF2": 1.65, "optB88-vdW": 1.72, "HSE06-D3(BJ)": 1.66, "ωB97M-V": 1.85}, "top_eV": {"rev-vdW-DF2": 1.56, "optB88-vdW": 1.61, "HSE06-D3(BJ)": 1.53, "ωB97M-V": 1.75}, "reaction_energy_with_the_by_product_in_the_gas_eV": {"r²SCAN+rVV10": 1.24, "rev-vdW-DF2": 1.17, "optB88-vdW": 1.23, "HSE06-D3(BJ)": 0.98, "ωB97M-V": 1.02, "spread": "0.26 eV (21%)"}, "vibrations": "calculated and estimated", "notes_on_the_results": {"doubts": ["A constrained structure stands in for its transition state, so its rate is rough."]}}, "other_reactions": [{"equation": "H₂ → H* + H*", "r²SCAN+rVV10": {"top_eV": 1.65, "reaction_energy_eV": 0.95}, "notes_on_the_results": {"doubts": ["At 250 °C its product mostly falls back."]}}], "notes_on_the_results": {"doubts": ["D3's coefficients for W switch near these structures, by a step of about 0.12 eV for each such atom, so HSE06-D3(BJ)'s values are less sure."]}}}, "co_reactant_on_what_the_precursor_leaves_at_250_C": {"oxidised W": {"the_fragment": "It's the product of MoO₂(acac)₂ → MoO₂(acac)* + acac*. The fragment is taken as given. By r²SCAN+rVV10 at 250 °C and 10 Pa it forms at 10^1.6 s⁻¹ for each site, and falls back at 10^-1.2 s⁻¹. That first reaction has doubts of its own. ·H₂ marks a ligand that has taken up two hydrogens. An atom that is called the face's may be the fragment's.", "cell": "1.46 nm², 136 atoms before the gas, 1×1 k-points and 540 eV", "doubts": ["Some of these results are doubtful; see the notes after them."], "whole_molecule": {"held_by": "no bond or hydrogen bond, going by distances", "shortest_distances_Å": {"its H to the face's O": 2.63}, "bader_charge_of_the_bound_molecule_e": 0.0, "binding_energy_eV": {"r²SCAN+rVV10": -0.07, "rev-vdW-DF2": -0.08, "optB88-vdW": -0.11, "HSE06-D3(BJ)": -0.09, "ωB97M-V": -0.08, "spread": "0.04 eV"}, "vibrations": "calculated", "desorption": {"log10_prefactor_per_second_at_250_C": 12.7, "log10_rate_constant_per_second": {"r²SCAN+rVV10": [12.9, 12.8, 12.8], "rev-vdW-DF2": [12.8, 12.8, 12.7], "optB88-vdW": [12.5, 12.5, 12.5], "HSE06-D3(BJ)": [12.6, 12.6, 12.6], "ωB97M-V": [12.7, 12.7, 12.7], "spread": [0.4, 0.3, 0.3]}}}, "fastest_reaction_by_r²SCAN+rVV10_at_250_C": {"equation": "MoO₂(acac)* + H₂ → MoHO₂* + Hacac", "sort": "transfer of its hydrogen to the fragment's acac", "lengths_at_its_top_Å": {"H–H, parting": 0.93, "H–O, forming": 1.28, "Mo–H, forming": 1.88}, "barrier_eV": {"r²SCAN+rVV10": 1.13, "rev-vdW-DF2": 1.11, "optB88-vdW": 1.18, "HSE06-D3(BJ)": 1.08, "ωB97M-V": 1.32, "spread": "0.24 eV (21%)"}, "top_eV": {"r²SCAN+rVV10": 1.06, "rev-vdW-DF2": 1.03, "optB88-vdW": 1.07, "HSE06-D3(BJ)": 0.99, "ωB97M-V": 1.24, "spread": "0.25 eV (24%)"}, "reaction_energy_with_the_by_product_in_the_gas_eV": {"rev-vdW-DF2": 1.4, "optB88-vdW": 1.68, "HSE06-D3(BJ)": 1.32, "ωB97M-V": 1.41}, "desorption_barrier_of_the_by_product_eV": {"r²SCAN+rVV10": 0.66, "rev-vdW-DF2": 0.49, "optB88-vdW": 0.73, "HSE06-D3(BJ)": 0.56, "ωB97M-V": 0.48, "spread": "0.25 eV (38%)"}, "vibrations": "calculated", "log10_prefactor_per_second_at_250_C": 10.2}, "log10_rate_of_the_fastest_reaction_per_site_per_second": {"r²SCAN+rVV10": [-10.2, -7.2, -5.4], "rev-vdW-DF2": [-9.3, -6.8, -5.2], "optB88-vdW": [-11.2, -7.6, -5.6], "HSE06-D3(BJ)": [-8.8, -6.4, -4.9], "ωB97M-V": [-11.8, -8.9, -6.9], "spread": [3.0, 2.5, 2.0]}, "other_reactions": [{"equation": "MoO₂(acac)* + H₂ → (MoO₂(acac)·H₂)*, with its H–H bond parted", "doubts": ["Some of these results are doubtful; see the notes after them."], "r²SCAN+rVV10": {"top_eV": 1.57, "reaction_energy_eV": -0.46}, "notes_on_the_results": {"doubts": ["The total spin changes on its way, and that crossing wasn't calculated."]}}], "notes_on_the_results": {"doubts": ["D3's coefficients for W switch near these structures, by a step of about 0.13 eV for each such atom, so HSE06-D3(BJ)'s values are less sure."]}}, "Si₃N₄": {"the_fragment": "It's the product of N–H* + MoO₂(acac)₂ → N–MoO₂(acac)* + Hacac. The fragment is taken as given. By r²SCAN+rVV10 at 250 °C and 10 Pa it forms at 10^1.9 s⁻¹ for each site. That first reaction has doubts of its own. An atom that is called the face's may be the fragment's.", "cell": "2.33 nm², 226 atoms before the gas, 1×1 k-points and 540 eV", "whole_molecule": {"held_by": "no bond or hydrogen bond, going by distances", "shortest_distances_Å": {"its H to the face's N": 2.73}, "bader_charge_of_the_bound_molecule_e": -0.01, "binding_energy_eV": {"r²SCAN+rVV10": -0.07, "rev-vdW-DF2": -0.06, "optB88-vdW": -0.09, "HSE06-D3(BJ)": -0.08, "ωB97M-V": -0.08, "spread": "0.03 eV"}, "vibrations": "calculated", "desorption": {"log10_rate_constant_per_second": {"r²SCAN+rVV10": ["at once", "at once", "at once"], "rev-vdW-DF2": ["at once", "at once", "at once"], "optB88-vdW": ["at once", "at once", "at once"], "HSE06-D3(BJ)": ["at once", "at once", "at once"], "ωB97M-V": ["at once", "at once", "at once"]}}}, "fastest_reaction_by_r²SCAN+rVV10_at_250_C": {"equation": "MoO₂(acac)* + H₂ → MoHO₂* + Hacac", "sort": "transfer of its hydrogen to the fragment's acac", "lengths_at_its_top_Å": {"H–H, parting": 0.94, "H–O, forming": 1.29, "Mo–H, forming": 1.92}, "barrier_eV": {"r²SCAN+rVV10": 1.35, "optB88-vdW": 1.36, "HSE06-D3(BJ)": 1.35, "ωB97M-V": 1.52}, "top_eV": {"r²SCAN+rVV10": 1.28, "rev-vdW-DF2": 1.24, "optB88-vdW": 1.28, "HSE06-D3(BJ)": 1.27, "ωB97M-V": 1.44, "spread": "0.20 eV (16%)"}, "reaction_energy_with_the_by_product_in_the_gas_eV": {"r²SCAN+rVV10": 1.28, "rev-vdW-DF2": 1.13, "optB88-vdW": 1.38, "HSE06-D3(BJ)": 1.12}, "desorption_barrier_of_the_by_product_eV": {"r²SCAN+rVV10": 0.21, "rev-vdW-DF2": 0.07, "optB88-vdW": 0.29, "HSE06-D3(BJ)": 0.15, "ωB97M-V": 0.17, "spread": "0.22 eV (105%)"}, "vibrations": "calculated", "log10_prefactor_per_second_at_250_C": 10.8}, "log10_rate_of_the_fastest_reaction_per_site_per_second": {"r²SCAN+rVV10": [-12.2, -9.2, -7.2], "rev-vdW-DF2": [-11.8, -8.9, -6.9], "optB88-vdW": [-12.2, -9.2, -7.2], "HSE06-D3(BJ)": [-12.1, -9.1, -7.1], "ωB97M-V": [-14.2, -10.8, -8.5], "spread": [2.4, 1.9]}, "other_reactions": [{"equation": "MoO₂(acac)* + H₂ → MoHO(OH)(acac)*", "r²SCAN+rVV10": {"top_eV": 1.42, "reaction_energy_eV": 0.31}, "notes_on_the_results": {"doubts": ["At 250 °C its product mostly falls back."]}}]}}, "comparison": {"about": "These are calculated steps on ideal slabs, and no forecast of whether or where a film grows, even where the methods agree. A rule that we built on such steps called 22 of 50 published cases of selective deposition rightly (44%), where always saying “no selectivity” gets 25. What follows comes from the same states as the rates above. The precursor's uptake is how often an empty site gains it for at least a second. Where the bound molecule stays that long, every collision is assumed to count, less any that a calculated saddle before that state turns back. Otherwise it's the collisions times the chance of its likeliest reaction that leaves its central atom there. It has a range where a product can fall back or carry that atom off, or where the whole molecule, if it ignored its neighbours, would fill most sites but leaves within a second, as the further step that uses that state up takes a second or no time. Where r²SCAN+rVV10 has a by-product leave within that second, its calculated exit is the further step, and gives no range.", "log10_of_the_precursor's_uptake_on_oxidised W_over_that_on_Si₃N₄": {"r²SCAN+rVV10": ["-0.2 to 1.2", "-0.3 to 1.0", "-1.4 to 0.8"], "rev-vdW-DF2": ["-0.6 to 0.4", "-1.0 to 0.3", "-2.8 to 0.2"], "optB88-vdW": [0.0, -0.1, "-1.6 to 0.5"], "HSE06-D3(BJ)": [-0.4, "-3.4 to -0.9", "-5.1 to -1.0"], "spread": [3.3, 3.7]}, "at_250_C": "By r²SCAN+rVV10, on oxidised W the precursor is taken up by reacting (MoO₂(acac)₂ → MoO₂(acac)* + acac*), at very roughly 10^2 s⁻¹, or at about 10^3 s⁻¹ if the product of another path (O–H* + MoO₂(acac)₂ → O–MoO(OH)(acac)₂*), which can fall back, is used up at once. On oxidised W the top is approximate, so the rate is rough. On oxidised W part of that reaction's way has no calculated top, so the rate may be too high. On oxidised W a reaction whose path wasn't found could be faster. On Si₃N₄ the precursor is taken up by reacting (N–H* + MoO₂(acac)₂ → N–MoO₂(acac)* + Hacac), at about 10^2 s⁻¹. On Si₃N₄ that reaction may have an easier way than the one that is given, so the rate may be too low. Its calculated uptake is left undecided between the two by r²SCAN+rVV10, rev-vdW-DF2 and HSE06-D3(BJ), but within tenfold on the two by optB88-vdW. It's over 1 s⁻¹ on both by r²SCAN+rVV10, optB88-vdW and HSE06-D3(BJ)."}}